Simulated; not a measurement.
{"formula": "Ba3Sr2CaO6", "space_group": "C2/m", "property": "effective masses", "method": {"name": "r²SCAN without spin–orbit coupling or phonons, as the bare bands' conductivity masses, averaged over each edge's carriers at 300 K", "program": "The DFT code and BoltzTraP2 26.3.1", "known_error": "In our tests against HSE06 with spin–orbit coupling, r²SCAN's mean masses were 8% off for the electrons of 12 semiconductors and 13% off for the holes of nine, which were mostly too light."}, "notes": ["A carrier's mass is the harmonic mean over directions.", "The distance to the next band is the least at one k-point, among the states within 0.1 eV of the edge.", "Coordinates of k are in the reciprocal axes of the conventional cell.", "The remaining notes are on the crystal's structure and ground state.", "The gap in r²SCAN is typically 20 to 30% too narrow, by our tests."], "structure": {"cell": {"a": 6.465, "b": 11.194, "c": 6.517, "beta": 109.3}, "sites": [["Ba", "2a", 0, 0, 0], ["Ba", "4g", 0, 0.3344, 0], ["Sr", "4h", 0, 0.167, 0.5], ["Ca", "2d", 0, 0.5, 0.5], ["O", "4i", 0.2537, 0, 0.7302], ["O", "8j", 0.2376, 0.3387, 0.7288]], "relaxed_in": "r²SCAN", "starting_structure": "a calculated one from the Alexandria database"}, "values": {"electron_mass_mₑ": 0.54, "electron_masses_by_direction_mₑ": {"at 3° from a": 0.52, "along b": 0.53, "at 3° from the normal to the ab plane": 0.59}, "electron_density_of_states_mass_mₑ": 1.3, "effective_density_of_conduction_states_at_300_K_per_cm3": 3.5e+19, "conduction_bottom_at": "zone-boundary point k = (0.5, 0.5, −0.5)", "distance_to_the_next_conduction_band_eV": 0.81, "hole_mass_mₑ": 2.1, "hole_masses_by_direction_mₑ": {"at 3° from [10−1]": 0.94, "at 3° from [101]": 4.2, "along b": 8.7}, "hole_density_of_states_mass_mₑ": 6.8, "effective_density_of_valence_states_at_300_K_per_cm3": 4.5e+20, "valence_top_at": "zone-boundary point k = (0.5, 0.5, −0.5)", "distance_to_the_next_valence_band_eV": 0.01}, "ground_state": {"method": "r²SCAN", "program": "dft", "energy_above_hull_meV_per_atom": 54, "magnetic_order": "none"}, "run_times": {"this_property": ["r²SCAN single point with band energies, 5 runs (12 atoms, 36 k-points): from 8 s (bands at 77 k-points) to 24 s (bands at 320 k-points) on 16 vCPUs (AMD EPYC), summing to 77 s.", "BoltzTraP2, band interpolation and Boltzmann transport (12 atoms, 11 bands, 578 irreducible k-points): 13 s on 4 vCPUs (AMD EPYC).", "Together these used 21 vCPU-minutes."]}}